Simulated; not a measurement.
{"material": "amorphous Ge₈₆Ti₁₄ oxide", "nominal_atomic_percent": {"Ge": 28.67, "O": 66.67, "Ti": 4.67}, "how_its_cells_were_made": "The learned potential PET-MAD-S 1.6 cooled 6 melts of about 100 atoms (starting temperature 3300 to 3900 K) at 73 to 87 K/ps, with its pressure corrected to DFT's, to 45% of their starting temperature, and then to 300 K in a few ps. VASP, in r²SCAN+rVV10 without spin, then relaxed each glass's atoms and volume at 0 K. Springs kept the hot anions from pairing. So fast a quench leaves more disorder than a real glass has, and the composition may really crystallise or unmix.", "cell": "Number 6 of 6. One cell's values scatter about the glass's.", "atoms_in_the_cell": {"Ge": 28, "O": 66, "Ti": 5}, "structure": {"method": "A learned potential's quench, last relaxed in r²SCAN+rVV10 by our DFT code.", "cubic_cell_side_angstrom": 11.44, "positions_angstrom": {"Ge": [[10.0, 0.13, 3.73], [7.81, 0.88, 10.56], [5.13, 3.34, 1.99], [11.29, 2.56, 8.5], [2.78, 10.62, 0.42], [9.41, 5.12, 1.01], [4.03, 10.83, 3.27], [2.31, 2.09, 3.19], [6.22, 7.04, 10.54], [3.0, 2.3, 6.14], [1.09, 6.77, 8.52], [2.49, 4.13, 8.5], [7.24, 8.27, 7.75], [8.71, 3.94, 9.68], [4.85, 4.39, 10.49], [7.67, 0.73, 5.4], [0.22, 0.19, 10.4], [0.87, 9.24, 6.68], [0.68, 6.04, 0.07], [2.61, 11.26, 8.05], [3.09, 7.79, 10.65], [11.12, 8.69, 3.9], [6.06, 9.37, 5.0], [4.57, 1.08, 10.15], [6.36, 0.36, 1.37], [0.25, 3.0, 0.86], [11.36, 2.77, 5.13], [7.58, 5.21, 6.94]], "O": [[2.69, 0.48, 3.7], [8.99, 9.21, 1.56], [3.38, 9.96, 1.92], [1.93, 7.21, 0.4], [10.39, 7.12, 4.22], [11.17, 10.39, 7.26], [10.79, 4.11, 4.21], [1.22, 4.38, 0.33], [9.97, 9.95, 4.39], [0.29, 7.73, 7.34], [1.55, 2.72, 8.91], [6.14, 5.39, 9.81], [10.5, 0.11, 2.08], [10.4, 10.45, 10.74], [6.46, 8.29, 9.33], [1.45, 5.26, 7.71], [4.38, 2.25, 5.11], [1.06, 10.83, 0.48], [8.08, 3.97, 8.06], [3.37, 9.51, 10.67], [0.16, 8.9, 2.25], [0.23, 1.82, 11.07], [11.11, 3.02, 6.81], [5.98, 4.84, 6.33], [6.1, 8.33, 6.41], [11.09, 1.14, 4.65], [4.97, 4.58, 0.77], [8.99, 0.58, 6.52], [10.76, 0.94, 8.87], [7.11, 7.32, 0.56], [1.67, 11.26, 9.49], [8.34, 0.7, 3.78], [7.87, 2.6, 10.4], [8.62, 5.42, 2.53], [7.97, 6.68, 7.76], [3.51, 0.76, 0.08], [1.05, 8.96, 4.96], [5.9, 3.95, 3.42], [4.83, 2.77, 9.81], [8.51, 5.19, 5.46], [3.52, 3.56, 7.2], [8.29, 0.0, 9.2], [10.73, 6.28, 1.09], [4.38, 9.67, 4.52], [6.06, 0.36, 10.74], [5.45, 0.38, 2.93], [4.19, 0.36, 8.6], [6.5, 10.94, 5.67], [10.04, 3.48, 1.14], [0.82, 2.31, 2.37], [2.48, 9.73, 7.24], [8.61, 5.22, 10.89], [10.43, 3.75, 9.44], [7.11, 2.35, 5.61], [3.3, 4.92, 9.82], [2.16, 0.94, 6.76], [8.07, 0.5, 0.82], [6.26, 10.01, 1.25], [4.57, 7.06, 11.13], [3.44, 3.08, 2.39], [2.58, 7.52, 9.01], [0.09, 6.41, 9.9], [8.54, 9.39, 7.54], [1.78, 2.83, 4.84], [6.93, 8.67, 3.66], [5.98, 2.11, 1.14]], "Ti": [[10.59, 10.01, 1.14], [9.6, 5.51, 4.1], [9.48, 10.92, 7.86], [5.79, 3.45, 5.16], [7.3, 8.69, 1.81]]}}, "density": {"method": "The volume that VASP's r²SCAN+rVV10 gave after the learned potential's quench.", "known_error": "It was 4% from the measured density (root mean square) in 45 oxide glasses and dense films.", "g_per_cm3": 3.69}, "thermal_conductivity": {"method": "Calculated by the harmonic theory of Allen and Feldman, in r²SCAN+rVV10 without spin, by our plane-wave PAW DFT code. That relaxed the cell's atoms again at its volume, to 0.003 eV/Å, and found its force constants by perturbation theory, at 500 eV and Γ. They were interpolated to 4×4×4 wavevectors, with the long-ranged forces of the Born charges. A mode's diffusivity sums its couplings to the others by the heat flux, and we gave that sum's delta function a Gaussian's standard deviation of 1.1 meV, which is four spacings of the lower half of the modes. The modes have Bose–Einstein statistics, and the structure is frozen at every temperature. Anharmonicity, the long free paths of sound waves, any electrons' heat and a film's interfaces are left out.", "known_error": "It usually reads low, and it failed its check on films. For about 55 bulk oxide glasses at room temperature, it gave a median 0.8 of the measured value, and 0.65 to 1.1 for eight in ten. About a quarter of those were measured as diffusivities, which we multiplied by our own heat capacities. For 19 oxide and nitride films the median was 0.8 too, but that range was 0.5 to 1.6, and it predicted the changes between one laboratory's films no better than assuming none. In–Zn and In–Ga–Zn oxides read 0.45 to 0.75, and no oxide of Hf or Zr could be checked. Other temperatures are nearly unchecked, and the cold values can be much lower still, as Si₃N₄'s was at 100 K.", "at_300_k_w_per_m_k": 0.673, "along_x_y_and_z_at_300_k_w_per_m_k": [0.588, 0.646, 0.785], "by_temperature_w_per_m_k": {"100 K": 0.41, "150 K": 0.523, "200 K": 0.591, "250 K": 0.639, "300 K": 0.673, "400 K": 0.719, "500 K": 0.747, "600 K": 0.765}}, "dielectric_response": {"method": "Perturbation theory in r²SCAN+rVV10 by our DFT code, on a shifted 2×2×2 mesh, with the ions' part from the harmonic modes at Γ. One soft mode can dominate that part in a cell.", "known_error": "These weren't themselves checked against measurements. In 356 oxide cells both constants were a median 2% above those of a method in VASP, whose static constant erred by about 25% against measured oxides. That one was 1.6 to 1.8 times too high for five of nine films with much La or Zr, and only 0.4 to 0.6 of the four highest measured constants, those of Nb₂O₅, SrTa₂O₆, LaLuO₃ and a bismuth borate.", "electronic_dielectric_constant": 2.92, "static_dielectric_constant": 6.72, "mean_born_charges_e": {"Ge": 3.46, "O": -1.79, "Ti": 4.2}}, "run_times": ["r²SCAN+rVV10 relaxation, perturbation theory with a field and Allen–Feldman sums in our DFT code (99 atoms): 686 s on 16 vCPUs (AMD EPYC)."]}